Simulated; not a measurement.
{"formula": "Hf2PdPt3", "space_group": "P4mm", "property": "orbital make-up of the electronic states", "method": {"name": "r²SCAN, with Löwdin's projections of the states", "program": "our DFT code", "known_error": "In our tests on 61 crystals, our DFT code and VASP agreed within 0.05 eV on a centre and 1 point on a share nine times in ten, but another choice of orbitals often changes a share by 10 to 60% of itself, and typically moves a centre by 0.1 eV, or by 0.3 for an early metal's d and 0.7 for a metal's p."}, "notes": ["Our DFT code projects the states on free atoms' orbitals, made orthogonal by Löwdin's method, and our own script averages over energy, so counts and shares are approximate.", "A shell's centre is the mean energy of the middle 80% of its filled states, over all its element's atoms, and its marks are the means around their 10% and 90% points. Its count includes its share of the bonds, so a formally empty shell has one too.", "Energies are from the Fermi level, and states are counted down to −12 eV, or −17 for Hf 5d. A shell may have gaps between its marks, so its centre is a mean and needn't be a level. Weight in a distant band can pull a mark far out, and the centre too.", "Densities of states are of both spins, and are converged to about 5%, except beside narrow peaks and in dips. Those at the Fermi level are averaged over about 0.1 eV, so beside a steep edge they take in its tail.", "The rest of the states lies in shells that aren't named, such as most elements' outer s, or in no orbital, as between the atoms. Most metals' empty p shells aren't projected on, so their neighbours' counts and shares take in part of that weight.", "These states are calculated without spin–orbit coupling, which would split Hf 5d and Pt 5d."], "structure": {"cell": {"a": 3.433, "c": 8.7}, "sites": [["Hf", "1a", 0, 0, 0], ["Hf", "1b", 0.5, 0.5, 0.4971], ["Pd", "1a", 0, 0, 0.6635], ["Pt", "1a", 0, 0, 0.3444], ["Pt", "1b", 0.5, 0.5, 0.159], ["Pt", "1b", 0.5, 0.5, 0.8372]], "relaxed_in": "r²SCAN", "starting_structure": "a calculated one from the Open Quantum Materials Database"}, "values": {"filled_shells": {"Hf 5d": {"electrons_per_atom": 2.9, "centre_eV": -2.93, "lower_mark_eV": -5.3, "upper_mark_eV": -0.4}, "Pd 4d": {"electrons_per_atom": 9.3, "centre_eV": -2.86, "lower_mark_eV": -4.7, "upper_mark_eV": -1.1}, "Pt 5d": {"electrons_per_atom": 9.0, "centre_eV": -3.09, "lower_mark_eV": -5.0, "upper_mark_eV": -1.1}}, "states_at_the_fermi_level_per_eV_per_atom": 0.55, "mean_states_per_eV_per_atom_in_ranges_from_the_fermi_level": {"−1.5 to 0 eV": 1.11, "−0.3 to 0 eV": 0.56, "0 to 0.3 eV": 0.41, "0 to 1.5 eV": 0.31}, "shares_at_the_fermi_level_percent": {"Hf 5d": 50, "Pt 5d": 18, "Pd 4d": 5, "the rest": 28}, "states_at_the_fermi_level_per_eV_per_atom_of_its_element": {"Hf 5d": 0.83, "Pd 4d": 0.15, "Pt 5d": 0.2}}, "ground_state": {"method": "r²SCAN", "program": "our DFT code", "energy_above_hull_meV_per_atom": 70, "magnetic_order": "none"}, "notes_on_the_results": {"notes": ["Within 1.5 eV of the Fermi level the density of states, per eV and atom and averaged over about 0.1 eV, is highest (1.99) at −1.40 eV. It stays above half of that from −2.08 to −0.63 eV, which reaches beyond those 1.5 eV. Within 1.5 eV of the Fermi level it is lowest (0.25) at the upper end of that range."]}, "run_times": {"this_property": ["Our DFT code, r²SCAN single point with density of states (6 atoms, 400 k-points, 2,888-point k-mesh for the density of states): 56 s on 4 vCPUs (AMD EPYC)."]}}